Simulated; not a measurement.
{"formula": "Ti4VH10", "space_group": "I4/m", "property": "electric field gradients and quadrupole couplings", "method": {"name": "r²SCAN", "program": "dft", "known_error": "In our tests on 74 crystals, none a known magnet or with a U, 83 quadrupole couplings lay typically 10% from the measured ones, but small ones can be far off, and in four salts with nearly degenerate d orbitals Fe's Mössbauer splittings were mostly 1.6 to 3 times too large."}, "notes": ["The gradients are for atoms at rest. Vzz is the tensor's principal value of largest size. A coupling is the size of eQVzz/h, for the isotope's tabulated quadrupole moment Q (Stone, IAEA, INDC(NDS)-0833, 2021). A site's number counts its element's sites in the structure's order.", "The gradients are those of the magnetic state, whose order, uneven filling of the orbitals or slight distortion can give a site a gradient or an asymmetry that the structure's symmetry forbids. Where it makes a site's atoms differ, the largest is given. An NQR line leaves out the hyperfine field of that order, which would split it.", "Our tests had no ²H.", "The remaining notes are on the crystal's structure and ground state.", "r²SCAN can give a metal moments that are too large, or that the real one lacks, and can choose the wrong order."], "caution": "Some of these results are doubtful; see the notes after them.", "values": {"sites": {"Ti": {"Vzz_1e21_V_per_m2": -0.57, "asymmetry": 0.86, "isotope": "49Ti", "quadrupole_coupling_size_MHz": 3.38, "highest_NQR_line_MHz": 0.665}, "V": {"Vzz_1e21_V_per_m2": 0.84, "asymmetry": 0.0, "Vzz_axis": "along c", "isotope": "51V", "quadrupole_coupling_size_MHz": 1.06, "highest_NQR_line_MHz": 0.226}, "H1": {"Vzz_1e21_V_per_m2": -0.03}, "H2": {"Vzz_1e21_V_per_m2": -0.04, "asymmetry": 0.56, "isotope": "2H", "quadrupole_coupling_size_MHz": 0.003, "highest_NQR_line_MHz": 0.0026}}}, "structure": {"cell": {"a": 6.94, "c": 4.364}, "sites": [["Ti", "8h", 0.2009, 0.3981, 0], ["V", "2a", 0, 0, 0], ["H", "4d", 0, 0.5, 0.25], ["H", "16i", 0.0978, 0.197, 0.2468]], "relaxed_in": "r²SCAN", "starting_structure": "a calculated one from the Alexandria database"}, "ground_state": {"method": "r²SCAN", "program": "dft", "energy_above_hull_meV_per_atom": 10, "magnetic_order": "ferromagnetic"}, "notes_on_the_results": {"notes": ["By Löwdin's projections, V's d orbitals hold 4.01 electrons, and dxy + dx²−y² − (dxz + dyz)/2 − dz² is +0.06, with z along the axis of Vzz. These counts move charge from anions to cations, so they compare only between sites with like neighbours, and to about 0.03 electron. A positive imbalance makes Vzz more positive, but uneven p orbitals, which aren't counted, often outweigh it.", "At Ti, H1 and H2, a coarser mesh of k-points may change the gradient by up to a quarter, or by 0.04 × 10²¹ V/m² where it is small.", "At H1 the asymmetry comes out as 0.00, and 2H's coupling and highest NQR line as 0.0017 and 0.0013 MHz. Only Vzz is given as a value, and it shows only that the gradient is near zero, since in a metal so small a one may be mostly the k-mesh's noise.", "Where the asymmetry is near 1, Vzz's sign and axis say little."]}, "run_times": {"this_property": ["r²SCAN single point with electric field gradients, 2 runs (15 atoms, spin-polarised): 25 s (864 k-points) and 60 s (2,048 k-points) on 16 vCPUs (Intel Xeon).", "r²SCAN single point (15 atoms, 1,280 k-points, spin-polarised): 44 s on 16 vCPUs (Intel Xeon).", "Together these used 34 vCPU-minutes."]}}